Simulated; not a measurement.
{"formula": "Rh2CuSb", "space_group": "Fm-3m", "property": "magnetic ground state among collinear orders", "method": {"name": "r²SCAN", "program": "dft", "known_error": "On metals with no moment on V to Ni or in an f shell in our tests, it told rightly whether a magnet has a net moment or is an antiferromagnet in 4 of 7, gave moments to 7 of 18 that have no magnetic order, and made weak magnets' moments several times too large. Its competing phases and elements may have used any of our builds. Put on one zero, their energies agreed within 0.13 meV per atom in nine of ten, but about one magnetic run in fifty ended in another state."}, "notes": ["The moments are spins alone, and a site's is that within a sphere whose radius is about 0.4 of its atom's shortest bond.", "The values with spin–orbit coupling rest on a further run, with no atom moved and the spins started along c. All the others leave it out.", "The polarisation is averaged over about 0.1 eV."], "caution": "Some of these results are doubtful; see the notes after them.", "values": {"magnetic_order": "ferromagnetic", "kind_of_order_is_decided_in_this_method": false, "net_moment_μB_per_formula_unit": 0.21, "magnetisation_T": 0.042, "site_moments_μB": {"Rh": 0.11}, "spin_polarisation_at_fermi_level_percent": 28, "with_spin_orbit": {"net_spin_moment_μB_per_formula_unit": 0.22}, "without_it_on_the_same_k_points": {"net_spin_moment_μB_per_formula_unit": 0.23}, "list_of_orders": [{"order": "parallel spins", "energy_meV_per_magnetic_atom": 0}, {"order": "no moments", "energy_meV_per_magnetic_atom": 0.6}]}, "structure": {"cell": {"a": 6.164}, "sites": [["Rh", "8c", 0.25, 0.25, 0.25], ["Cu", "4a", 0, 0, 0], ["Sb", "4b", 0.5, 0.5, 0.5]], "relaxed_in": "r²SCAN", "starting_structure": "a calculated one from the Materials Project"}, "ground_state": {"method": "r²SCAN", "program": "dft", "energy_above_hull_meV_per_atom": 22}, "notes_on_the_results": {"notes": ["By their coarse meshes of k-points, the list's energies can be several meV off.", "The crystal lies 22 meV per atom above another structure of this formula, one from OQMD in space group I4/mmm.", "The magnetic order is undecided, since the lowest states are too close to rank with confidence. The values are for one of them. DFT often gives a metal weak moments that the real one lacks, so this one's may not be real.", "This is the lowest state found from seven collinear starts. The list's distances and energies, per Rh, are from rougher runs with fewer k-points, on the structure relaxed from parallel spins. With the two compared states relaxed and with the full k-points, the best other state lies 1.1 meV per Rh higher."]}}